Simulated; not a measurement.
{"formula": "TaNb2Ga2", "space_group": "P4/mbm", "property": "electric field gradients and quadrupole couplings", "method": {"name": "r²SCAN", "program": "dft", "known_error": "In our tests on 74 crystals, 83 quadrupole couplings of various elements lay typically 10% from the measured ones, and within 25% four times in five, though small ones can be far off."}, "notes": ["The gradients are for atoms at rest. Vzz is the tensor's principal value of largest size. A coupling is the size of eQVzz/h, for the isotope's tabulated quadrupole moment Q (Stone, IAEA, INDC(NDS)-0833, 2021).", "Spin–orbit coupling is left out, which can move the gradients at and beside Ta. In our tests it moved some heavy elements' by next to nothing, and Bi's in Bi₂Se₃ by over half."], "caution": "Some of these results are doubtful; see the notes after them.", "structure": {"cell": {"a": 6.884, "c": 3.506}, "sites": [["Ta", "2a", 0, 0, 0], ["Nb", "4h", 0.1756, 0.6756, 0.5], ["Ga", "4g", 0.3744, 0.8744, 0]], "relaxed_in": "r²SCAN", "starting_structure": "a calculated one from the Open Quantum Materials Database"}, "values": {"sites": {"Ta": {"Vzz_1e21_V_per_m2": 1.46, "asymmetry": 0.0, "isotope": "181Ta", "quadrupole_coupling_size_MHz": 112, "highest_NQR_line_MHz": 24.0}, "Nb": {"Vzz_1e21_V_per_m2": 2.13, "asymmetry": 0.51, "isotope": "93Nb", "quadrupole_coupling_size_MHz": 16.5, "highest_NQR_line_MHz": 2.69}, "Ga": {"Vzz_1e21_V_per_m2": -2.75, "asymmetry": 0.23, "Vzz_axis": "at right angles to c", "isotope": "69Ga", "quadrupole_coupling_size_MHz": 11.4, "highest_NQR_line_MHz": 5.73}}}, "ground_state": {"method": "r²SCAN", "program": "dft", "energy_above_hull_meV_per_atom": 0, "magnetic_order": "none"}, "notes_on_the_results": {"notes": ["By Löwdin's projections, Ga's p orbital along the axis of Vzz holds 0.89 electrons, and the two across it 0.80 each on average. These counts move charge from anions to cations, so they compare only between sites with like neighbours, and to about 0.03 electron. In our tests an imbalance of under 0.2 electron followed the gradient poorly.", "At Ta and Nb, a coarser mesh of k-points may change the gradient by up to a quarter, or by 0.04 × 10²¹ V/m² where it is small."]}, "run_times": {"this_property": ["r²SCAN single point with electric field gradients (10 atoms, 2,352 k-points): 17 s on 16 vCPUs (AMD EPYC).", "r²SCAN single point with electric field gradients (10 atoms, 1,152 k-points): 26 s on 4 vCPUs (AMD EPYC).", "r²SCAN single point (10 atoms, 504 k-points): 24 s on 4 vCPUs (AMD EPYC).", "Together these used 7.9 vCPU-minutes."]}}